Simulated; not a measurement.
{"formula": "NbZn5", "space_group": "Cmmm", "property": "orbital make-up of the electronic states", "method": {"name": "r²SCAN, with Löwdin's projections of the states", "program": "our DFT code", "known_error": "In our tests on 61 crystals, our DFT code and VASP agreed within 0.05 eV on a centre and 1 point on a share nine times in ten, but another choice of orbitals often changes a share by 10 to 60% of itself, and typically moves a centre by 0.1 eV, or by 0.3 for an early metal's d and 0.7 for a metal's p."}, "notes": ["Our DFT code projects the states on free atoms' orbitals, made orthogonal by Löwdin's method, and our own script averages over energy, so counts and shares are approximate.", "A shell's centre is the mean energy of the middle 80% of its filled states, over all its element's atoms, and its marks are the means around their 10% and 90% points. Its count includes its share of the bonds, so a formally empty shell has one too.", "In our tests against measurement (in arXiv:1505.05245 and arXiv:2007.11150), r²SCAN put the d states of Zn and Cd 1.6 to 3.2 eV too high.", "Energies are from the Fermi level, and states are counted down to −17 eV. A shell may have gaps between its marks, so its centre is a mean and needn't be a level. Weight in a distant band can pull a mark far out, and the centre too.", "Densities of states are of both spins, and are converged to about 5%, except beside narrow peaks and in dips. Those at the Fermi level are averaged over about 0.1 eV, so beside a steep edge they take in its tail.", "The rest of the states lies in shells that aren't named, such as most elements' outer s, or in no orbital, as between the atoms. Most metals' empty p shells aren't projected on, so their neighbours' counts and shares take in part of that weight."], "values": {"filled_shells": {"Nb 4d": {"electrons_per_atom": 5.4, "centre_eV": -1.9, "lower_mark_eV": -5.9, "upper_mark_eV": -0.4}, "Zn 3d": {"electrons_per_atom": 10.0, "centre_eV": -7.55, "lower_mark_eV": -8.2, "upper_mark_eV": -7.0}}, "states_at_the_fermi_level_per_eV_per_atom": 0.27, "mean_states_per_eV_per_atom_in_ranges_from_the_fermi_level": {"−1.5 to 0 eV": 0.48, "−0.3 to 0 eV": 0.35, "0 to 0.3 eV": 0.25, "0 to 1.5 eV": 0.27}, "shares_at_the_fermi_level_percent": {"Nb 4d": 59, "Zn 3d": 3, "the rest": 38}, "states_at_the_fermi_level_per_eV_per_atom_of_its_element": {"Nb 4d": 0.96, "Zn 3d": 0.01}}, "structure": {"cell": {"a": 3.904, "b": 11.243, "c": 4.009}, "sites": [["Nb", "2a", 0, 0, 0], ["Zn", "2c", 0.5, 0, 0.5], ["Zn", "4i", 0, 0.3226, 0], ["Zn", "4j", 0, 0.1624, 0.5]], "relaxed_in": "r²SCAN", "starting_structure": "a calculated one from the Alexandria database"}, "ground_state": {"method": "r²SCAN", "program": "our DFT code", "energy_above_hull_meV_per_atom": 39, "magnetic_order": "none"}, "repeats": [{"of": "the analysis of the shells", "report": ["Our own script projected VASP's r²SCAN states of our DFT code's structure on free atoms' orbitals, made orthogonal by Löwdin's method, so counts and shares are approximate.", "Filled states per atom, of the shells that this analysis covers, with their centre, and in brackets their mean energies around the 10% and the 90% mark: Nb 4d, 5.4 electrons at −1.88 eV (−5.75 to −0.38); Zn 3d, 10.0 electrons at −7.55 eV (−8.20 to −7.01).", "Energies are from the Fermi level, and states are counted down to −17 eV. A shell may have gaps between its marks, and a little weight in a distant band can pull either one far out."]}, {"of": "the analysis of the Fermi level", "report": ["Our own script projected VASP's r²SCAN states of our DFT code's structure on free atoms' orbitals, made orthogonal by Löwdin's method, so counts and shares are approximate.", "States at the Fermi level, per eV and per atom of each element: Nb 4d 0.977 and Zn 3d 0.009. So the states there are 60% Nb 4d, 3% Zn 3d and 37% in other orbitals.", "All the states, of both spins, per eV and atom: 0.272 at the Fermi level. Below it they average 0.353 over 0.3 eV and 0.480 over 1.5 eV, and above it 0.245 and 0.272.", "Within 1.5 eV of the Fermi level, and averaged over about 0.1 eV, that density is highest (0.69) at −1.15 eV, and stays above half of that from −2.18 to −0.12 eV, which reaches beyond those 1.5 eV. It is lowest (0.22) at +0.40 eV."]}], "notes_on_the_results": {"notes": ["Within 1.5 eV of the Fermi level the density of states, per eV and atom and averaged over about 0.1 eV, is highest (0.69) at −1.15 eV. It stays above half of that from −2.18 to −0.12 eV, which reaches beyond those 1.5 eV. Within 1.5 eV of the Fermi level it is lowest (0.22) at +0.40 eV."]}, "run_times": {"this_property": ["Our DFT code, r²SCAN single point with density of states (6 atoms, 900 k-points, 5,184-point k-mesh for the density of states): 22 s on 16 vCPUs (AMD EPYC)."]}}